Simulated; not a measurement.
{"formula": "La2ZnS4", "space_group": "P2_1/m", "property": "band gap under pressure", "method": {"name": "r²SCAN, from cells of slightly less and more volume with the shape and atoms relaxed, at 0 K", "program": "dft", "known_error": "In our tests of r²SCAN on nine mostly stiff crystals without moments, the gap's dE/d ln V was on average 1.0 eV from the measured one and its dE/dP 7 meV per GPa, though a soft crystal's error per GPa can be many times that."}, "caution": "Some of these results are doubtful; see the notes after them.", "structure": {"cell": {"a": 6.579, "b": 6.622, "c": 8.023, "beta": 108.01}, "sites": [["La", "2e", 0.2214, 0.25, 0.0553], ["La", "2e", 0.2507, 0.25, 0.5633], ["Zn", "2e", 0.7575, 0.25, 0.1931], ["S", "2e", 0.5586, 0.25, 0.3823], ["S", "2e", 0.5623, 0.25, 0.9005], ["S", "4f", 0.0053, 0.5074, 0.257]], "relaxed_in": "r²SCAN", "starting_structure": "a calculated one from the Alexandria database"}, "values": {"gap_slope_with_pressure_meV_per_GPa": -103, "gap_slope_with_log_volume_eV": 5.25, "least_direct_gap_slope_with_log_volume_eV": 6.08, "hydrostatic_bulk_modulus_GPa": 51.0}, "ground_state": {"method": "r²SCAN", "program": "dft", "energy_above_hull_meV_per_atom": 83, "band_gap_eV": 1.09, "magnetic_order": "none"}, "notes_on_the_results": {"notes": ["With 2% less and more volume (steps of 0.02 in ln V), and the shape and atoms relaxed, the pressure changes by +1.08 and −0.96 GPa, which is a bulk modulus of 51.0 GPa. Each 1% of volume changes a by 0.30%, b by 0.55% and c by 0.13%, and the angles too.", "The r²SCAN gap changes by −109 meV when squeezed and by +101 meV when stretched, so dE/d ln V is 5.25 eV and dE/dP is −103.1 meV per GPa.", "The least direct gap changes by −124 meV when squeezed and by +119 meV when stretched, so its dE/d ln V is 6.08 eV and its dE/dP is −119.3 meV per GPa.", "Its elastic constants didn't settle whether the structure is mechanically stable, and these results are for it with its symmetry kept.", "The remaining notes are on the crystal's structure and ground state.", "Another structure of this formula, one built by analogy with a form of Y₂ZnS₄, in space group Pnma, lies 16 meV per atom below the crystal.", "At its size, the gap in r²SCAN is typically 20 to 40% too narrow, by our tests, and can be under half the real one."]}, "run_times": {"this_property": ["r²SCAN relaxation in a fixed cell, 9 runs (14 atoms, 120 k-points): from 8 s (4 steps) to 28 s (5 steps) on 16 vCPUs, summing to 2.4 min.", "r²SCAN single point with band energies, 3 runs (14 atoms, 30 k-points, bands at 50 k-points): 5 to 15 s each on 16 vCPUs, summing to 33 s.", "Together these used 48 vCPU-minutes."]}}